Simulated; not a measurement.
{"material": "amorphous Zn₀.₇Hf₀.₃O₁.₃ on 4H-SiC", "family": "amorphous insulators on GaN and silicon carbide", "design": {"channel": "4H-SiC", "host": "Zn", "guest": "Hf", "share": 0.3, "nitrogen": 0}, "what": "one cell of amorphous Zn₀.₇Hf₀.₃O₁.₃", "formula": "Hf16Zn37O69", "method": "Quenched from the melt with the learned potential PET-MAD, which also gave the vibrations, and relaxed with its cell in r²SCAN (our DFT code). The gap with vibrations is from one snapshot, so its difference from the gap at rest is noisy. A gap is at Γ. It passes over one filled level for every 20 anions, and up to as many empty ones that are spread over fewer than ten atoms. The optical permittivity is from r²SCAN in VASP.", "check_against_measurements": {"summary": "Barriers for holes were compared with 18 photoemission values from three groups, mostly of simple oxides on GaN. A change of insulator within one group's values was 0.63 eV off, against 1.03 eV for predicting no change, but among the metal oxides alone it was hardly better than predicting no change. Barriers for electrons failed the same check (1.6 eV off, no better than no change), and oxynitrides, the interface's own dipole and the other properties are unchecked.", "properties": {"barrier for holes": {"bar": "missed, with an error in a change of 0.63 eV, where 0.5 was allowed and predicting no change gives 1.03", "least_change_taken_as_resolved": "0.65 eV"}}, "failed": {"barrier for electrons": "an error in a change of 1.63 eV, against a bar of 0.50 and 1.60 for predicting no change"}}, "known_limit": "Against 12 measured cases on GaN and SiC, ten of this method's conduction edges were within about 0.8 eV, as often high as low. MgO's was about 3 eV too low, and that of an oxide of Al and Ti 1.5 eV too high. So a change in the barrier for electrons between insulators was no better than predicting none.", "caveats": ["By our own rule, a cell is partly crystallised if its cations' strongest Bragg peak is over half a perfect crystal's. Glassy ones have 0.15 to 0.4 of it, and some lie between.", "The hybrid's gaps of these glasses can miss those of real films by about 2 eV either way. Silica's is 9.9 eV against a measured 8.9 (Afanas'ev and Stesmans, 2000), and MgO's barriers on GaN are 2.3 eV for holes and 0.1 for electrons, against a measured 1.2 and 2.8 (Supardan and colleagues, 2019)."], "quench_ps": 15.9, "partly_crystallised": false, "density_g_cm3": 7.021, "optical_permittivity_zz": 4.042, "gap_ev": {"r2scan": 2.555, "hse06": 3.757, "dielectric_dependent_pbe0": 4.465, "dielectric_dependent_pbe0_with_vibrations": 4.344}, "cations": {"Hf": {"anions_around": 6.0, "median_bond_angstrom": 2.099}, "Zn": {"anions_around": 4.108, "median_bond_angstrom": 1.988}}, "largest_force_left_ev_angstrom": 0.029, "structure_from_learned_potential": {"lattice_angstrom": [[11.452, 0.0, 0.0], [0.0, 11.452, 0.0], [0.0, 0.0, 11.452]], "sites_fractional": [["Zn", 0.5726, 0.3148, 0.2895], ["O", 0.3486, 0.7027, 0.2975], ["O", 0.4301, 0.9645, 0.9876], ["O", 0.5215, 0.2213, 0.1559], ["Zn", 0.1787, 0.6929, 0.7517], ["O", 0.6429, 0.0352, 0.1616], ["O", 0.1517, 0.3331, 0.565], ["Hf", 0.7572, 0.2733, 0.4684], ["Hf", 0.5318, 0.0987, 0.5626], ["Zn", 0.3414, 0.9032, 0.6454], ["Zn", 0.1297, 0.0559, 0.5344], ["O", 0.205, 0.868, 0.3873], ["O", 0.0395, 0.7171, 0.3247], ["Hf", 0.8199, 0.0034, 0.865], ["O", 0.2458, 0.2877, 0.0695], ["Hf", 0.1436, 0.9877, 0.7959], ["O", 0.7268, 0.6266, 0.3707], ["Zn", 0.7185, 0.5269, 0.2256], ["O", 0.1645, 0.1394, 0.3927], ["Hf", 0.7067, 0.8047, 0.3984], ["O", 0.0433, 0.9728, 0.2106], ["O", 0.0624, 0.3116, 0.8718], ["O", 0.6838, 0.4161, 0.5382], ["Zn", 0.1667, 0.4501, 0.8215], ["O", 0.7108, 0.1531, 0.6034], ["O", 0.4406, 0.5453, 0.4747], ["Hf", 0.0221, 0.5307, 0.2976], ["O", 0.7654, 0.9069, 0.707], ["O", 0.3768, 0.1827, 0.5354], ["O", 0.3551, 0.5142, 0.1373], ["Hf", 0.4726, 0.0697, 0.8532], ["Zn", 0.4006, 0.6022, 0.6217], ["O", 0.7465, 0.868, 0.9608], ["O", 0.432, 0.219, 0.9411], ["Hf", 0.4753, 0.3522, 0.8207], ["Zn", 0.7681, 0.934, 0.1155], ["O", 0.357, 0.3418, 0.2882], ["O", 0.7939, 0.5979, 0.6665], ["Zn", 0.969, 0.5478, 0.0476], ["O", 0.8705, 0.0462, 0.0251], ["Zn", 0.2088, 0.2249, 0.9198], ["Zn", 0.4738, 0.6504, 0.8413], ["O", 0.5418, 0.981, 0.707], ["Zn", 0.1145, 0.3402, 0.1508], ["Zn", 0.3156, 0.8395, 0.9901], ["O", 0.1951, 0.5259, 0.3931], ["Zn", 0.275, 0.2391, 0.6531], ["O", 0.926, 0.7274, 0.0584], ["Zn", 0.927, 0.0198, 0.3268], ["O", 0.3221, 0.0324, 0.7653], ["Zn", 0.3113, 0.2276, 0.3923], ["Zn", 0.9123, 0.2649, 0.959], ["O", 0.9179, 0.2617, 0.5462], ["O", 0.8731, 0.1867, 0.8001], ["O", 0.5034, 0.4308, 0.9805], ["O", 0.9722, 0.9839, 0.4925], ["Zn", 0.831, 0.5946, 0.5039], ["Zn", 0.0521, 0.2673, 0.4354], ["O", 0.1314, 0.5924, 0.9016], ["O", 0.9705, 0.5157, 0.4658], ["O", 0.742, 0.3599, 0.31], ["O", 0.8214, 0.8791, 0.2693], ["O", 0.0816, 0.6895, 0.6021], ["O", 0.8292, 0.1522, 0.3378], ["Zn", 0.6748, 0.0676, 0.3216], ["Zn", 0.501, 0.5909, 0.0784], ["O", 0.3946, 0.6845, 0.9787], ["O", 0.8761, 0.7774, 0.5056], ["O", 0.509, 0.207, 0.7194], ["Zn", 0.9651, 0.8103, 0.1974], ["Zn", 0.9142, 0.5511, 0.7793], ["O", 0.2482, 0.5556, 0.6787], ["Hf", 0.0563, 0.8162, 0.4873], ["Zn", 0.6987, 0.4349, 0.9747], ["Zn", 0.0577, 0.7551, 0.9478], ["O", 0.5444, 0.4863, 0.2679], ["O", 0.8837, 0.5219, 0.1974], ["O", 0.0294, 0.3525, 0.2994], ["O", 0.4935, 0.5135, 0.7378], ["Zn", 0.6649, 0.4941, 0.691], ["O", 0.3585, 0.992, 0.2476], ["O", 0.4258, 0.7592, 0.6992], ["Hf", 0.0035, 0.2719, 0.7041], ["Zn", 0.6665, 0.1696, 0.0546], ["O", 0.662, 0.3712, 0.813], ["Zn", 0.1915, 0.0101, 0.2806], ["Zn", 0.8138, 0.0073, 0.5691], ["O", 0.1201, 0.1411, 0.6875], ["O", 0.9911, 0.2353, 0.1063], ["O", 0.6566, 0.0984, 0.8905], ["Zn", 0.4742, 0.0381, 0.135], ["O", 0.167, 0.9105, 0.6162], ["O", 0.6247, 0.7446, 0.545], ["O", 0.8486, 0.5187, 0.9316], ["O", 0.4317, 0.95, 0.5057], ["O", 0.9175, 0.7195, 0.8301], ["O", 0.9746, 0.9575, 0.8033], ["O", 0.6394, 0.7052, 0.8266], ["O", 0.5909, 0.1941, 0.4153], ["Hf", 0.4038, 0.3384, 0.1011], ["Hf", 0.6042, 0.817, 0.6939], ["Hf", 0.7758, 0.697, 0.9489], ["Zn", 0.6019, 0.528, 0.4366], ["O", 0.2929, 0.3335, 0.794], ["O", 0.6698, 0.5999, 0.0641], ["O", 0.1919, 0.8259, 0.8528], ["O", 0.5622, 0.8295, 0.307], ["O", 0.7679, 0.3009, 0.0509], ["O", 0.0192, 0.4527, 0.7], ["O", 0.6793, 0.9728, 0.466], ["Hf", 0.4024, 0.8636, 0.3567], ["Hf", 0.1233, 0.5098, 0.5583], ["O", 0.1122, 0.5187, 0.1376], ["Zn", 0.8683, 0.7669, 0.6777], ["Hf", 0.3607, 0.5248, 0.3206], ["Zn", 0.7032, 0.2167, 0.762], ["Zn", 0.1936, 0.7539, 0.2482], ["Zn", 0.0324, 0.0728, 0.0705], ["Zn", 0.8648, 0.2879, 0.2121], ["Zn", 0.2388, 0.6035, 0.041], ["O", 0.1511, 0.0693, 0.9498], ["O", 0.1857, 0.7719, 0.0837]]}, "structure_after_r2scan": {"lattice_angstrom": [[11.332, -0.158, 0.191], [-0.158, 11.562, -0.057], [0.191, -0.057, 11.52]], "sites_fractional": [["Zn", 0.5809, 0.3042, 0.2871], ["O", 0.3509, 0.7009, 0.3007], ["O", 0.4268, 0.967, 0.9879], ["O", 0.5188, 0.2191, 0.1545], ["Zn", 0.1749, 0.6939, 0.7516], ["O", 0.646, 0.0363, 0.1639], ["O", 0.1525, 0.3364, 0.5633], ["Hf", 0.7612, 0.2697, 0.4689], ["Hf", 0.5291, 0.0974, 0.5645], ["Zn", 0.3405, 0.8981, 0.6469], ["Zn", 0.1339, 0.0567, 0.5365], ["O", 0.2057, 0.8668, 0.3845], ["O", 0.0384, 0.7157, 0.3246], ["Hf", 0.8183, 0.0053, 0.8645], ["O", 0.2482, 0.2976, 0.0633], ["Hf", 0.1438, 0.9899, 0.7955], ["O", 0.7222, 0.626, 0.3734], ["Zn", 0.713, 0.5347, 0.2225], ["O", 0.1674, 0.1383, 0.3932], ["Hf", 0.7061, 0.8033, 0.3986], ["O", 0.0475, 0.9743, 0.2086], ["O", 0.0624, 0.313, 0.868], ["O", 0.6835, 0.4108, 0.5373], ["Zn", 0.166, 0.4538, 0.819], ["O", 0.7103, 0.1501, 0.6014], ["O", 0.4387, 0.5402, 0.4735], ["Hf", 0.0178, 0.5308, 0.2987], ["O", 0.7642, 0.9064, 0.7091], ["O", 0.3764, 0.1824, 0.5353], ["O", 0.3601, 0.5166, 0.1385], ["Hf", 0.4698, 0.0712, 0.854], ["Zn", 0.4004, 0.597, 0.6218], ["O", 0.7479, 0.8706, 0.9642], ["O", 0.4325, 0.2221, 0.9401], ["Hf", 0.478, 0.3506, 0.8202], ["Zn", 0.7721, 0.9351, 0.1183], ["O", 0.3451, 0.3427, 0.2842], ["O", 0.7936, 0.5998, 0.6677], ["Zn", 0.9632, 0.5511, 0.049], ["O", 0.8713, 0.0524, 0.0218], ["Zn", 0.207, 0.231, 0.9175], ["Zn", 0.4695, 0.6476, 0.838], ["O", 0.5404, 0.98, 0.7077], ["Zn", 0.1184, 0.3447, 0.1539], ["Zn", 0.3135, 0.8389, 0.9883], ["O", 0.1921, 0.5263, 0.3916], ["Zn", 0.2754, 0.2492, 0.6501], ["O", 0.9236, 0.7289, 0.0596], ["Zn", 0.9313, 0.0182, 0.3306], ["O", 0.3236, 0.0296, 0.7635], ["Zn", 0.3175, 0.2292, 0.394], ["Zn", 0.917, 0.2606, 0.9599], ["O", 0.9202, 0.2589, 0.5464], ["O", 0.8727, 0.1843, 0.7974], ["O", 0.514, 0.4324, 0.9805], ["O", 0.976, 0.9825, 0.4926], ["Zn", 0.8273, 0.5997, 0.5034], ["Zn", 0.0575, 0.2652, 0.4319], ["O", 0.1285, 0.5933, 0.9032], ["O", 0.9656, 0.516, 0.4677], ["O", 0.7461, 0.3519, 0.3124], ["O", 0.8239, 0.8794, 0.2691], ["O", 0.0845, 0.6895, 0.5999], ["O", 0.8349, 0.1491, 0.3391], ["Zn", 0.6789, 0.0623, 0.3238], ["Zn", 0.4996, 0.5998, 0.0724], ["O", 0.3895, 0.684, 0.9762], ["O", 0.8767, 0.7765, 0.508], ["O", 0.5085, 0.2063, 0.7187], ["Zn", 0.9696, 0.8088, 0.1984], ["Zn", 0.9104, 0.5527, 0.7802], ["O", 0.242, 0.5549, 0.6793], ["Hf", 0.0574, 0.8163, 0.4893], ["Zn", 0.699, 0.4257, 0.9684], ["Zn", 0.0561, 0.7546, 0.9487], ["O", 0.5464, 0.4718, 0.2686], ["O", 0.8797, 0.5216, 0.1999], ["O", 0.0281, 0.3541, 0.3018], ["O", 0.4928, 0.5115, 0.7375], ["Zn", 0.6651, 0.4924, 0.6877], ["O", 0.3641, 0.9906, 0.2502], ["O", 0.4204, 0.7552, 0.7009], ["Hf", 0.0044, 0.2711, 0.7013], ["Zn", 0.6713, 0.1661, 0.0548], ["O", 0.6656, 0.3686, 0.8057], ["Zn", 0.1947, 0.0089, 0.2816], ["Zn", 0.8141, 0.006, 0.5701], ["O", 0.1243, 0.1436, 0.687], ["O", 0.9945, 0.2376, 0.1063], ["O", 0.6545, 0.0979, 0.8895], ["Zn", 0.477, 0.0406, 0.1333], ["O", 0.1665, 0.9116, 0.6156], ["O", 0.6242, 0.7473, 0.5488], ["O", 0.8395, 0.5253, 0.9348], ["O", 0.4306, 0.9486, 0.5059], ["O", 0.9177, 0.7201, 0.8296], ["O", 0.9723, 0.9622, 0.7969], ["O", 0.636, 0.7099, 0.8301], ["O", 0.5919, 0.187, 0.4154], ["Hf", 0.4077, 0.3408, 0.1034], ["Hf", 0.6008, 0.8181, 0.697], ["Hf", 0.7703, 0.7012, 0.9513], ["Zn", 0.6015, 0.5128, 0.4354], ["O", 0.2956, 0.3374, 0.7933], ["O", 0.6658, 0.6196, 0.0763], ["O", 0.1871, 0.829, 0.8528], ["O", 0.565, 0.8293, 0.308], ["O", 0.7705, 0.3004, 0.047], ["O", 0.0124, 0.4506, 0.7001], ["O", 0.6822, 0.9691, 0.467], ["Hf", 0.4025, 0.8641, 0.3567], ["Hf", 0.118, 0.5111, 0.5571], ["O", 0.1092, 0.52, 0.137], ["Zn", 0.8653, 0.7673, 0.6813], ["Hf", 0.3604, 0.524, 0.3206], ["Zn", 0.7047, 0.214, 0.7593], ["Zn", 0.1977, 0.7501, 0.2488], ["Zn", 0.0331, 0.0758, 0.0742], ["Zn", 0.8681, 0.2861, 0.2129], ["Zn", 0.2367, 0.6027, 0.0422], ["O", 0.1499, 0.0744, 0.9466], ["O", 0.1848, 0.7707, 0.0866]]}, "run_times": ["r²SCAN and HSE06 on the channel's crystal in our DFT code (8 atoms): 8 s on 16 vCPUs (Intel Xeon).", "melt, quench and vibrations of the glass with PET-MAD, 6 runs (122 atoms): 1,444 to 3,245 s each on 4 vCPUs (AMD EPYC, Intel Xeon).", "r²SCAN relaxation of the glass in our DFT code, 6 runs (122 atoms): 225 to 778 s each on 16 vCPUs (Intel Xeon).", "levels of the glass in our DFT code, once with HSE06 and twice with dielectric-dependent PBE0, 6 runs (122 atoms): 836 to 1,852 s each on 16 vCPUs (Intel Xeon).", "melt and quench of the insulator on the channel with PET-MAD, 10 runs (295 atoms): 1,008 to 1,310 s each on 16 vCPUs (AMD EPYC, Intel Xeon).", "r²SCAN relaxation of the stack in our DFT code, 10 runs (391 atoms): 294 to 875 s each on 16 vCPUs (Intel Xeon)."]}